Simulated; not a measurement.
{"formula": "ScPSe2S2", "space_group": "P-1", "property": "refractive index and optical absorption", "method": {"name": "r²SCAN+rVV10 by independent particles, moved to HSE06's gap, without excitons, local fields, phonons or spin–orbit coupling", "program": "dft", "known_error": "In our tests on 54 crystals with direct gaps over 1.2 eV, it missed the refractive index measured below the gap by 3% on average, while Abbe numbers were about a quarter too high, and absorption near the edge was often only half the measured."}, "notes": ["Local fields would lower the index and the absorption most for light polarised perpendicular to its layers. In our tests on four layered semiconductors, that index less the one within the layers was 0.2 to 0.6 too high, so a large birefringence may be half the real one, and a small one many times too small or of the wrong sign.", "The onsets share the error of HSE06's gap. In our tests on 150 semiconductors to which it gave 1 to 4 eV, HSE06 missed the measured gap by 0.3 eV on average, and was up to about 1 eV too narrow in ionic ones.", "The remaining notes are on the crystal's structure and ground state.", "The gap in r²SCAN+rVV10 is typically 20 to 30% too narrow, by our tests."], "caution": "The crystal's structure or ground state is in some doubt; see the notes after the results.", "values": {"refractive_index_at_long_wavelengths": 2.52, "electronic_permittivity": 6.36, "refractive_index_at_589_nm": 2.71, "refractive_index_at_589_nm_by_polarisation": {"at 26° from c": 2.54, "at 19° from b": 2.69, "nearly perpendicular to the bc plane": 2.91}, "birefringence_at_long_wavelengths": 0.272, "birefringence_at_589_nm": 0.366, "abbe_number": null, "onset_of_direct_absorption_at_1_per_μm_eV": 2.52, "onset_above_band_gap_eV": 0.33, "onset_of_direct_absorption_at_10_per_μm_eV": 3.28, "direct_absorption_at_589_nm_per_μm": 0, "efficiency_of_an_ideal_solar_cell_0.5_μm_thick_by_direct_absorption_percent": 10.9}, "structure": {"cell": {"a": 6.383, "b": 6.67, "c": 6.83, "alpha": 82.58, "beta": 88.45, "gamma": 81.6}, "sites": [["Sc", "2i", 0.203, 0.198, 0.0677], ["P", "2i", 0.3126, 0.7703, 0.8135], ["Se", "2i", 0.0793, 0.0497, 0.7362], ["Se", "2i", 0.4077, 0.7773, 0.1217], ["S", "2i", 0.1184, 0.5535, 0.793], ["S", "2i", 0.4242, 0.255, 0.3565]], "relaxed_in": "r²SCAN+rVV10", "starting_structure": "a calculated one from the Open Quantum Materials Database"}, "ground_state": {"method": "r²SCAN+rVV10", "program": "dft", "energy_above_hull_meV_per_atom": 14, "magnetic_order": "none"}, "notes_on_the_results": {"notes": ["Every transition is moved up by 0.62 eV, which makes the least direct gap 2.26 eV, as in HSE06. The band gap in HSE06 is 2.19 eV, and without phonons nothing is absorbed between the two.", "The transition across r²SCAN+rVV10's least direct gap, at Γ, is forbidden or nearly so: its Kane energy 2|p|²/m is under 0.01 eV. The first transition at that point whose mean Kane energy is 1 eV or more lies 1.26 eV higher.", "Some polarisation reaches 1 per μm at 2.46 eV, and at 2.82 eV all of them do, a spread of 0.36 eV. The first polarisation lies nearly perpendicular to the bc plane and the last at 20° from c, 73° apart.", "Up to 9 eV, the mean ε₂, smoothed by 0.1 eV, has a peak of 9.1 at 5.2 eV.", "The mean index rises by 0.2176 from 656 to 486 nm, for an Abbe number of 7.9, which doesn't count, since the crystal absorbs at or near those wavelengths.", "Sunlight (AM1.5G) offers 10.7 mA/cm² above the band gap of 2.19 eV, of which a film 500 nm thick on a mirror, with no reflection at its front, absorbs 6.3 by direct transitions. With only the radiative loss of a perfect absorber with that gap, a film's efficiency would be 10.9%.", "The remaining notes are on the crystal's structure and ground state.", "Another structure of this formula, one from OQMD in space group P-1 too but with its atoms arranged differently, lies 9 meV per atom below the crystal."]}, "run_times": {"this_property": ["HSE06 single point with band energies (12 atoms, 36 k-points, bands at 7 k-points): 22 s on 16 vCPUs (AMD EPYC).", "r²SCAN+rVV10 single point with independent-particle optics (12 atoms, 60 k-points, 123 bands, k·p interpolation between the k-points): 30 s on 16 vCPUs (AMD EPYC).", "r²SCAN+rVV10 single point with independent-particle optics (12 atoms, 60 k-points, 1 k-point for the optics, 31 empty bands): 17 s on 16 vCPUs (AMD EPYC).", "Together these used 18 vCPU-minutes."]}}